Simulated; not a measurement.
{"formula": "Mg3HgS4", "space_group": "P-43m", "property": "point defect", "of": {"defect": "Al on Mg's site"}, "method": {"name": "DD-RSH-CAM supercell at one k-point, with the atoms held where r²SCAN left them after a search in PBEsol, and corrected for its size", "program": "VASP 6.6.1, with our DFT code for the band gap and the permittivities, and pydefect 0.10.1 for the correction", "known_error": "Seventeen donors' levels were 0.19 eV from measured ones on average, but the six deeper than 0.1 eV were 0.4 off and the worst 1.7."}, "notes": ["VASP then ran DD-RSH-CAM on six of the defect's structures and on the perfect cell, with the atoms held. Those are the states that were stable in r²SCAN or might become so, and the hybrid hasn't tested any other charge. The valence-band top is the perfect cell's highest level, moved by r²SCAN's step from its k-point to the true top, and the gap of 3.8 eV is DD-RSH-CAM's by our DFT code. These values leave out spin–orbit coupling, which narrows the ground state's gap by 0.02 eV. DD-RSH-CAM's share of exact exchange falls from 100% at short range to 22% at long range, which is the inverse of the crystal's electronic permittivity, and is half way between at 0.4 Å.", "Only the nearest neighbours are listed, so longer bonds may be left out.", "A shallow level's depth isn't the hybrid's own, since the model takes its mass and permittivity from the study in r²SCAN.", "The remaining notes are on the crystal's structure and ground state.", "The gap in r²SCAN is typically 20 to 30% too narrow, by our tests."], "caution": "Some of these results are doubtful; see the notes after them.", "values": {"host_band_gap_eV": 3.81, "stable_charges": [1, 0], "transition_levels": [{"charges": "+1/0", "above_valence_band_eV": 3.76, "below_conduction_band_eV": 0.04, "kind": "shallow donor"}]}, "structure": {"cell": {"a": 5.724}, "sites": [["Mg", "3c", 0, 0.5, 0.5], ["Hg", "1a", 0, 0, 0], ["S", "4e", 0.2587, 0.2587, 0.2587]], "relaxed_in": "r²SCAN", "starting_structure": "a calculated one, made by putting other elements into a structure from the Materials Project or the Crystallography Open Database and relaxing it with the learned potential PET-OMat"}, "ground_state": {"method": "r²SCAN", "program": "our DFT code", "energy_above_hull_meV_per_atom": 34, "magnetic_order": "none"}, "notes_on_the_results": {"notes": ["Charges from +1 to −3 were calculated, in a supercell of 48 atoms whose images lie 9.9 Å apart. There, at one mean-value k-point, away from Γ, VASP relaxed 15 defect structures with PBEsol, and then, with r²SCAN, the best at each charge that the defect held. A relaxation stops, often at its first step in the second functional, once it is predicted to gain under 4 meV more in the first or 8 meV in the second, and that gain is counted. One that runs out of steps may have up to 50 meV left. The size correction (after Kumagai and Oba) uses a static permittivity of 8.5.", "As the Fermi level rises through the gap, the defect's charge goes from +1 to 0. (+1/0) is shallow: no deeper state of its electron was found, and a hydrogen-like model with a calculated band mass of 0.24 free-electron masses binds it by roughly 0.045 eV. No negative state was found to be stable in the gap (though the crossing (+1/−1) lies only 0.04 eV inside the conduction band).", "Counting from the valence-band top, the study from r²SCAN's energies, in HSE06's gap of 3.0 eV, has (+1/0) shallow, about 0.045 eV from the conduction-band bottom by a hydrogen-like model.", "At a charge of +1, it has 4 S at 2.29 Å, where Mg had 4 S at 2.45 Å.", "Another form of this crystal is 4 meV per atom lower, so this one may be unstable to a distortion that this supercell can't hold."]}, "run_times": {"this_property": ["Our DFT code, r²SCAN DFPT permittivity and Born charges with their ground state (8 atoms, 5×5×5 k-mesh, further k-points of its own for the field's response): 29 s on 4 vCPUs (AMD EPYC).", "Our DFT code, RPA@r²SCAN dielectric matrix at one q-point with its ground state (8 atoms, 4 k-points, 782 empty bands, 150 eV screening cutoff): 13 s on 16 vCPUs (AMD EPYC).", "Our DFT code, DD-RSH-CAM single point (8 atoms, 54 k-points): 19 s on 16 vCPUs (AMD EPYC).", "Our DFT code, DD-RSH-CAM's screened stand-in single point with band energies (8 atoms, 54 k-points, bands at 2 k-points): 31 s on 16 vCPUs (AMD EPYC).", "Our DFT code, r²SCAN single point (8 atoms, 54 k-points): 3 s on 4 vCPUs (AMD EPYC 9R45).", "Our DFT code, HSE06 single point with band energies (8 atoms, 54 k-points, bands at 2 k-points): 20 s on 16 vCPUs (AMD EPYC).", "Our DFT code, r²SCAN single point with band energies (8 atoms, 5×5×5 k-mesh, bands at 4 k-points): 5 s on 4 vCPUs (Intel Xeon 6975P-C).", "Our DFT code, r²SCAN DFPT Γ-point phonons, permittivity and Born charges with their ground state (8 atoms, 5×5×5 k-mesh, further k-points of its own for the field's response): 23 s on 16 vCPUs (AMD EPYC).", "pydefect, finite-size charge corrections, 25 runs: 2 to 3 s each on 4 vCPUs, summing to 53 s.", "Its runs, timed or not, include those on the perfect crystal, and the semilocal search for the defect's structures."]}}